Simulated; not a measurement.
{"material": "amorphous Ti₀.₈Al₀.₂O₁.₉ on monolayer MoSe₂", "family": "amorphous insulators on monolayer channels", "design": {"channel": "MoSe2", "host": "Ti", "guest": "Al", "share": 0.2, "nitrogen": 0}, "what": "one periodic stack of amorphous Ti₀.₈Al₀.₂O₁.₉ and monolayer MoSe₂, with two interfaces", "formula": "Al8Mo12Ti32H8O80Se24", "method": "A stack is periodic, with one perfect trigonal prismatic sheet of 12 formula units between the two faces of a film of the insulator. The film was melted and quenched alone by the learned potential PET-MAD, with every mass set to 25 u, and four hydrogens on each face, which extra anions balance (two H₂O in an oxide). Restraints kept it within 21 Å, the anions apart, and each hydrogen on an anion near its face. That potential, with D3's dispersion, laid the sheet on the film and set the stack's height. Then r²SCAN+rVV10 relaxed its atoms for up to about eight steps at Γ, and r²SCAN at one other k-point lined up the sheet and the film's middle by the potentials at their atoms. The insulator's edges are medians over 6 cells of the glass alone, which PET-MAD quenched and r²SCAN relaxed. They are from PBE0 with 1/ε∞ of exact exchange, in one snapshot of PET-MAD's zero-point and 300 K vibrations. The sheet is cut from the 2H crystal, as r²SCAN+rVV10 relaxes that. Its edges are the free sheet's in HSE06, each moved as spin–orbit coupling moves r²SCAN's. The code is our DFT code, but for the crystal, the spin–orbit shifts and the glass's ε∞, which are VASP's.", "check_against_measurements": {"summary": "This method failed its check, against 20 barriers for holes by photoemission on MoS₂ and WS₂ of one or more layers. A change of insulator was 1.31 eV off (root mean square), where 0.5 was allowed and predicting no change gives 1.28. The values were 1.0 eV off, and the worst, one each of TiO₂ and ZnO, 2.5 eV. Three changes of channel on silica were 0.95 eV off, against 0.57. Six conduction edges by internal photoemission were from 0.4 eV too low to 1.4 eV too high. These figures are from before hydrogen was tethered to the anions in the melt. The channel's gap, which the barrier for electrons subtracts, is unchecked, as are the density, the permittivity and the bonds.", "properties": {}}, "caveats": ["The barriers rest on the dipoles of the film's faces, which the potential and the assumed amount of hydrogen set, and the standard errors leave that out. The potential feels no long-range field, and nothing keeps a film unpolarised. So a stack's barriers are for the film's middle, between faces whose own can differ by 2 eV. An insulator that is grown on a sheet may meet it quite differently, and its screening of the sheet's gap isn't included.", "A stack has a gap if r²SCAN gives it over 0.3 eV at its one k-point. The others are averaged in, and the mean is unsound if they are the majority.", "By our own rule, a cell is partly crystallised if its cations' strongest Bragg peak is over half a perfect crystal's. Glassy ones have 0.15 to 0.4 of it, and some lie between.", "The hybrid's gaps of these glasses can miss those of real films by about 2 eV either way. Silica's is 9.9 eV against a measured 8.9 (Afanas'ev and Stesmans, 2000).", "The quick quench leaves defects in some films, such as molecules of water, or silicon with under four anions."], "this_stack": {"electron_barrier_ev": 0.274, "hole_barrier_ev": 2.64, "r2scan_gap_at_one_k_point_ev": 1.464}, "mean_of_all_stacks": {"electron_barrier_ev": 0.104, "hole_barrier_ev": 2.815, "percent_with_a_gap": 100.0}, "partly_crystallised": false, "strongest_bragg_peak_of_the_cations": 0.264, "closest_pair_across_without_hydrogen": {"atoms": "Se–O", "angstrom": 3.0}, "hydrogens_on_no_anion": 0, "oxygens_with_two_or_more_hydrogens": 2, "quench_ps": 15.3, "structure_from_learned_potential": {"lattice_angstrom": [[11.46, 0.0, 0.0], [-5.73, 9.924, 0.0], [0.0, 0.0, 22.951]], "sites_fractional": [["Mo", 0.172, 0.6641, 0.061], ["Se", 0.8384, 0.3297, 0.9896], ["Se", 0.8404, 0.3308, 0.1345], ["Mo", 0.3384, 0.9967, 0.0618], ["Se", 0.0051, 0.664, 0.9893], ["Se", 0.006, 0.6636, 0.1337], ["Mo", 0.1713, 0.1622, 0.0619], ["Se", 0.8389, 0.8302, 0.9894], ["Se", 0.8381, 0.8302, 0.1339], ["Mo", 0.3395, 0.4982, 0.0616], ["Se", 0.0054, 0.1624, 0.9894], ["Se", 0.0044, 0.1624, 0.1335], ["Mo", 0.5052, 0.8298, 0.0615], ["Se", 0.1724, 0.4968, 0.9891], ["Se", 0.1706, 0.4962, 0.1327], ["Mo", 0.5069, 0.3314, 0.0624], ["Se", 0.1718, 0.9961, 0.99], ["Se", 0.1714, 0.9963, 0.1342], ["Mo", 0.6718, 0.6644, 0.0615], ["Se", 0.3398, 0.3302, 0.9902], ["Se", 0.338, 0.3312, 0.1336], ["Mo", 0.8383, 0.9962, 0.0617], ["Se", 0.5051, 0.6638, 0.989], ["Se", 0.5052, 0.664, 0.1339], ["Mo", 0.6736, 0.164, 0.0626], ["Se", 0.3392, 0.8317, 0.9892], ["Se", 0.3383, 0.8295, 0.1327], ["Mo", 0.8396, 0.4969, 0.0617], ["Se", 0.5072, 0.1648, 0.9911], ["Se", 0.5058, 0.1632, 0.1341], ["Mo", 0.005, 0.83, 0.0619], ["Se", 0.6723, 0.497, 0.9898], ["Se", 0.6748, 0.4997, 0.1331], ["Mo", 0.0045, 0.3288, 0.0615], ["Se", 0.672, 0.9972, 0.9899], ["Se", 0.672, 0.996, 0.1341], ["O", 0.1466, 0.0378, 0.5491], ["Al", 0.4524, 0.0246, 0.8311], ["O", 0.5098, 0.7704, 0.3045], ["Ti", 0.2946, 0.2206, 0.5116], ["Ti", 0.1843, 0.8819, 0.5747], ["Ti", 0.943, 0.4454, 0.3793], ["O", 0.9436, 0.1213, 0.5727], ["Al", 0.5238, 0.2563, 0.7416], ["Ti", 0.6637, 0.8702, 0.3504], ["O", 0.0487, 0.4028, 0.4262], ["O", 0.8452, 0.3327, 0.5883], ["O", 0.5455, 0.5554, 0.6064], ["O", 0.0312, 0.1732, 0.3708], ["O", 0.7706, 0.3374, 0.4279], ["O", 0.8646, 0.9343, 0.6767], ["O", 0.6219, 0.432, 0.7471], ["O", 0.3491, 0.0342, 0.8835], ["Ti", 0.9266, 0.8107, 0.7146], ["O", 0.0358, 0.4997, 0.3135], ["O", 0.9841, 0.0344, 0.4686], ["O", 0.7637, 0.9569, 0.4247], ["O", 0.3482, 0.1852, 0.7337], ["O", 0.3496, 0.5024, 0.4251], ["Ti", 0.6558, 0.1872, 0.3803], ["Ti", 0.8388, 0.0246, 0.5124], ["O", 0.3186, 0.0187, 0.6433], ["O", 0.2869, 0.7991, 0.5915], ["O", 0.5855, 0.7369, 0.8419], ["O", 0.5134, 0.6624, 0.7432], ["Ti", 0.3982, 0.5869, 0.3414], ["Ti", 0.6144, 0.4487, 0.3303], ["O", 0.9919, 0.8632, 0.4096], ["O", 0.8974, 0.5025, 0.51], ["O", 0.5622, 0.9567, 0.8471], ["O", 0.0197, 0.7329, 0.5716], ["Ti", 0.5797, 0.4438, 0.5569], ["Ti", 0.0416, 0.5415, 0.7148], ["O", 0.4257, 0.8641, 0.4755], ["O", 0.8267, 0.2516, 0.3423], ["Ti", 0.2141, 0.5779, 0.5826], ["O", 0.2674, 0.1033, 0.4491], ["Ti", 0.846, 0.6766, 0.3777], ["Ti", 0.9174, 0.979, 0.3899], ["Ti", 0.9777, 0.0023, 0.6145], ["O", 0.3481, 0.8617, 0.7995], ["O", 0.7899, 0.8023, 0.3518], ["O", 0.3259, 0.9411, 0.3757], ["O", 0.6724, 0.6095, 0.5143], ["Al", 0.1325, 0.4387, 0.2813], ["O", 0.3987, 0.0443, 0.536], ["O", 0.2095, 0.7289, 0.7019], ["Ti", 0.6475, 0.747, 0.5633], ["O", 0.5022, 0.882, 0.706], ["O", 0.5837, 0.2432, 0.6692], ["O", 0.7614, 0.1439, 0.5011], ["O", 0.7466, 0.5116, 0.6133], ["O", 0.5828, 0.2734, 0.3444], ["O", 0.3182, 0.6247, 0.8099], ["O", 0.1938, 0.2826, 0.4848], ["O", 0.9417, 0.6534, 0.7048], ["O", 0.3271, 0.8465, 0.2642], ["O", 0.4893, 0.6625, 0.5107], ["O", 0.2224, 0.6009, 0.5046], ["O", 0.0597, 0.9049, 0.6468], ["O", 0.5986, 0.0893, 0.595], ["Ti", 0.5376, 0.5659, 0.4537], ["O", 0.2945, 0.571, 0.2595], ["O", 0.8798, 0.8219, 0.7893], ["O", 0.6229, 0.3069, 0.5399], ["O", 0.3185, 0.6977, 0.3796], ["O", 0.5482, 0.7066, 0.4019], ["O", 0.6915, 0.9011, 0.7633], ["O", 0.5838, 0.9945, 0.3537], ["O", 0.0224, 0.2801, 0.2557], ["O", 0.3448, 0.4262, 0.6903], ["Ti", 0.403, 0.8587, 0.3356], ["O", 0.7389, 0.6765, 0.7071], ["O", 0.6213, 0.7928, 0.6366], ["Ti", 0.4745, 0.5986, 0.6699], ["Ti", 0.3482, 0.9866, 0.4514], ["Ti", 0.9197, 0.5528, 0.5836], ["O", 0.1866, 0.4075, 0.5952], ["Ti", 0.2133, 0.0527, 0.6969], ["Al", 0.3571, 0.8016, 0.6613], ["Ti", 0.7495, 0.2417, 0.6528], ["O", 0.527, 0.3541, 0.2493], ["O", 0.7814, 0.5703, 0.3091], ["Ti", 0.5739, 0.0191, 0.5192], ["Al", 0.0929, 0.9612, 0.4725], ["O", 0.3571, 0.6492, 0.6388], ["Ti", 0.4692, 0.1511, 0.6013], ["O", 0.9478, 0.6039, 0.3971], ["O", 0.7702, 0.1106, 0.6788], ["O", 0.4622, 0.3899, 0.4882], ["O", 0.0828, 0.6146, 0.7885], ["O", 0.1794, 0.8675, 0.4894], ["Ti", 0.4925, 0.8076, 0.7884], ["Ti", 0.3695, 0.6866, 0.459], ["O", 0.6469, 0.9074, 0.5337], ["Al", 0.6905, 0.9346, 0.6873], ["Ti", 0.6928, 0.7466, 0.7842], ["Al", 0.9232, 0.183, 0.3124], ["Ti", 0.776, 0.3199, 0.5095], ["Al", 0.1862, 0.7898, 0.7683], ["O", 0.1344, 0.91, 0.7516], ["O", 0.5501, 0.1661, 0.7927], ["Ti", 0.1577, 0.339, 0.4128], ["O", 0.4921, 0.505, 0.3201], ["O", 0.125, 0.1517, 0.6669], ["O", 0.0646, 0.5519, 0.6219], ["O", 0.669, 0.5466, 0.4044], ["O", 0.5456, 0.109, 0.4493], ["Ti", 0.7552, 0.5184, 0.6961], ["Ti", 0.1741, 0.3379, 0.6669], ["O", 0.4077, 0.2756, 0.5845], ["O", 0.847, 0.4066, 0.7007], ["O", 0.0964, 0.4147, 0.7122], ["O", 0.2245, 0.4151, 0.3386], ["O", 0.8194, 0.0085, 0.3131], ["O", 0.8357, 0.8699, 0.5575], ["H", 0.2489, 0.8569, 0.2628], ["H", 0.313, 0.6559, 0.2427], ["H", 0.4804, 0.3856, 0.2244], ["H", 0.5427, 0.2915, 0.2272], ["H", 0.3476, 0.1171, 0.8837], ["H", 0.2243, 0.6085, 0.805], ["H", 0.3232, 0.5493, 0.7942], ["H", 0.659, 0.0077, 0.8477]]}, "structure_after_r2scan": {"lattice_angstrom": [[11.46, 0.0, 0.0], [-5.73, 9.924, 0.0], [0.0, 0.0, 22.951]], "sites_fractional": [["Mo", 0.1865, 0.67, 0.0566], ["Se", 0.853, 0.3357, 0.9851], ["Se", 0.8546, 0.3372, 0.1305], ["Mo", 0.353, 0.003, 0.0577], ["Se", 0.0196, 0.6704, 0.9847], ["Se", 0.0207, 0.6693, 0.1299], ["Mo", 0.1858, 0.169, 0.0582], ["Se", 0.8535, 0.8365, 0.985], ["Se", 0.8526, 0.8359, 0.1303], ["Mo", 0.3535, 0.504, 0.0574], ["Se", 0.0203, 0.1689, 0.9851], ["Se", 0.0193, 0.169, 0.1303], ["Mo", 0.5199, 0.8362, 0.057], ["Se", 0.1862, 0.5024, 0.9847], ["Se", 0.1852, 0.5028, 0.1289], ["Mo", 0.5212, 0.3374, 0.0581], ["Se", 0.1854, 0.0024, 0.986], ["Se", 0.1861, 0.0021, 0.1306], ["Mo", 0.6863, 0.6702, 0.0572], ["Se", 0.3535, 0.3359, 0.9857], ["Se", 0.3531, 0.3377, 0.1298], ["Mo", 0.8539, 0.0028, 0.0577], ["Se", 0.5194, 0.6695, 0.9846], ["Se", 0.5199, 0.6703, 0.13], ["Mo", 0.688, 0.1704, 0.0584], ["Se", 0.3536, 0.8377, 0.9843], ["Se", 0.3533, 0.8353, 0.1288], ["Mo", 0.8541, 0.5031, 0.0573], ["Se", 0.5217, 0.1706, 0.9864], ["Se", 0.5203, 0.1696, 0.1303], ["Mo", 0.0192, 0.8358, 0.058], ["Se", 0.6867, 0.5032, 0.985], ["Se", 0.6892, 0.5054, 0.1294], ["Mo", 0.0193, 0.3352, 0.0574], ["Se", 0.688, 0.0041, 0.9856], ["Se", 0.6866, 0.002, 0.1302], ["O", 0.1441, 0.0383, 0.5498], ["Al", 0.4524, 0.0239, 0.8299], ["O", 0.5058, 0.7709, 0.3057], ["Ti", 0.2885, 0.2187, 0.5126], ["Ti", 0.1839, 0.8852, 0.5759], ["Ti", 0.9378, 0.4444, 0.3813], ["O", 0.94, 0.119, 0.5738], ["Al", 0.5206, 0.2537, 0.7422], ["Ti", 0.6575, 0.8693, 0.3526], ["O", 0.0438, 0.4027, 0.4282], ["O", 0.8403, 0.3253, 0.5908], ["O", 0.5405, 0.5536, 0.606], ["O", 0.0256, 0.1734, 0.3737], ["O", 0.7657, 0.3355, 0.4308], ["O", 0.8599, 0.9294, 0.678], ["O", 0.6183, 0.4292, 0.7497], ["O", 0.3467, 0.0417, 0.8776], ["Ti", 0.9219, 0.8064, 0.7147], ["O", 0.031, 0.4997, 0.316], ["O", 0.979, 0.0305, 0.4699], ["O", 0.7582, 0.9562, 0.4271], ["O", 0.3447, 0.183, 0.7364], ["O", 0.3462, 0.5022, 0.4257], ["Ti", 0.6532, 0.1877, 0.3823], ["Ti", 0.8345, 0.0223, 0.5135], ["O", 0.3129, 0.0229, 0.6439], ["O", 0.283, 0.8011, 0.5942], ["O", 0.5782, 0.7328, 0.8427], ["O", 0.5084, 0.6576, 0.7446], ["Ti", 0.3926, 0.5855, 0.3415], ["Ti", 0.6113, 0.4492, 0.3296], ["O", 0.99, 0.8638, 0.4092], ["O", 0.8981, 0.5009, 0.5132], ["O", 0.5584, 0.9534, 0.849], ["O", 0.0159, 0.7358, 0.572], ["Ti", 0.5746, 0.4422, 0.5569], ["Ti", 0.0366, 0.5393, 0.7162], ["O", 0.4218, 0.863, 0.4779], ["O", 0.8228, 0.2498, 0.3451], ["Ti", 0.2071, 0.5704, 0.5838], ["O", 0.2635, 0.1027, 0.4496], ["Ti", 0.8428, 0.6757, 0.3779], ["Ti", 0.911, 0.9764, 0.3909], ["Ti", 0.9727, 0.9995, 0.6158], ["O", 0.3454, 0.8578, 0.801], ["O", 0.782, 0.7995, 0.3554], ["O", 0.3242, 0.9426, 0.3764], ["O", 0.6697, 0.6097, 0.5142], ["Al", 0.1265, 0.4384, 0.2821], ["O", 0.3929, 0.0434, 0.5373], ["O", 0.2061, 0.7244, 0.7043], ["Ti", 0.6432, 0.7442, 0.5637], ["O", 0.497, 0.8761, 0.7073], ["O", 0.5807, 0.2474, 0.669], ["O", 0.7571, 0.1416, 0.5023], ["O", 0.7414, 0.5094, 0.6139], ["O", 0.5818, 0.276, 0.3462], ["O", 0.3123, 0.6193, 0.8134], ["O", 0.1891, 0.282, 0.4862], ["O", 0.9367, 0.6496, 0.7011], ["O", 0.3248, 0.8469, 0.264], ["O", 0.4862, 0.662, 0.5109], ["O", 0.22, 0.5988, 0.5064], ["O", 0.0565, 0.9045, 0.6477], ["O", 0.5923, 0.0878, 0.5964], ["Ti", 0.5344, 0.5647, 0.4536], ["O", 0.2896, 0.5724, 0.2623], ["O", 0.8749, 0.8163, 0.7896], ["O", 0.6196, 0.3061, 0.5411], ["O", 0.3146, 0.6976, 0.3805], ["O", 0.5425, 0.7061, 0.4029], ["O", 0.6872, 0.8953, 0.764], ["O", 0.5803, 0.994, 0.3552], ["O", 0.0171, 0.2789, 0.2579], ["O", 0.3427, 0.4226, 0.6902], ["Ti", 0.3987, 0.858, 0.3356], ["O", 0.7333, 0.6719, 0.7082], ["O", 0.616, 0.7877, 0.638], ["Ti", 0.4717, 0.5968, 0.6707], ["Ti", 0.3448, 0.9864, 0.452], ["Ti", 0.9184, 0.559, 0.586], ["O", 0.1793, 0.4012, 0.5963], ["Ti", 0.2083, 0.0523, 0.6996], ["Al", 0.3519, 0.7955, 0.6629], ["Ti", 0.7443, 0.2378, 0.6545], ["O", 0.5307, 0.357, 0.248], ["O", 0.7803, 0.5714, 0.31], ["Ti", 0.5698, 0.0175, 0.5207], ["Al", 0.0898, 0.9604, 0.4726], ["O", 0.3514, 0.6443, 0.6391], ["Ti", 0.4645, 0.1518, 0.6021], ["O", 0.9407, 0.6012, 0.4015], ["O", 0.7647, 0.1048, 0.679], ["O", 0.4581, 0.3893, 0.4883], ["O", 0.0731, 0.6125, 0.7895], ["O", 0.1766, 0.8677, 0.4904], ["Ti", 0.4891, 0.8021, 0.7917], ["Ti", 0.3659, 0.6859, 0.4595], ["O", 0.6428, 0.9061, 0.5361], ["Al", 0.6817, 0.929, 0.6884], ["Ti", 0.6886, 0.742, 0.785], ["Al", 0.9191, 0.1813, 0.3143], ["Ti", 0.7751, 0.3194, 0.5126], ["Al", 0.1832, 0.7873, 0.7705], ["O", 0.1291, 0.9044, 0.7518], ["O", 0.5535, 0.1585, 0.7878], ["Ti", 0.153, 0.3391, 0.4139], ["O", 0.4885, 0.5053, 0.3204], ["O", 0.1202, 0.1499, 0.6692], ["O", 0.0594, 0.55, 0.6235], ["O", 0.6646, 0.5444, 0.4043], ["O", 0.5409, 0.1071, 0.4509], ["Ti", 0.7485, 0.5119, 0.6969], ["Ti", 0.1709, 0.3358, 0.6689], ["O", 0.4036, 0.2767, 0.5847], ["O", 0.8418, 0.4032, 0.7027], ["O", 0.0947, 0.4144, 0.7135], ["O", 0.2184, 0.4152, 0.34], ["O", 0.8182, 0.006, 0.3162], ["O", 0.8318, 0.8672, 0.5593], ["H", 0.2522, 0.8654, 0.2587], ["H", 0.3112, 0.6564, 0.2436], ["H", 0.4723, 0.3767, 0.2246], ["H", 0.5345, 0.2825, 0.23], ["H", 0.3509, 0.1274, 0.8791], ["H", 0.2186, 0.602, 0.8093], ["H", 0.3157, 0.5404, 0.8013], ["H", 0.6539, 0.0013, 0.8562]]}, "definitions": "The barrier for holes is the channel's valence edge less the insulator's, and that for electrons is the insulator's conduction edge less the channel's. By our own rule, the glass's valence edge passes over one filled level for every 20 anions, which in oxides usually puts it 0.2 to 0.7 eV under the highest, and with nitrogen can put it further. Its conduction edge passes over up to as many empty levels that are spread over fewer than ten atoms.", "run_times": ["r²SCAN and HSE06 on the channel in our DFT code, 2 runs (3 to 12 atoms): 10 to 58 s each on 16 vCPUs (AMD EPYC).", "melt, quench and vibrations of the glass with PET-MAD, 6 runs (116 atoms): 2,775 to 2,867 s each on 4 vCPUs (AMD EPYC).", "r²SCAN relaxation of the glass in our DFT code, 6 runs (116 atoms): 217 to 786 s each on 16 vCPUs (AMD EPYC, Intel Xeon).", "levels of the glass in our DFT code, once with HSE06 and twice with dielectric-dependent PBE0, 6 runs (116 atoms): 371 to 501 s each on 16 vCPUs (AMD EPYC, Intel Xeon).", "melt and quench of the film with PET-MAD, 16 runs (128 atoms): 1,087 to 7,118 s each on 4 vCPUs (AMD EPYC, Intel Xeon).", "relaxation of the sheet on the film with PET-MAD and D3, 16 runs (164 atoms): 238 to 1,160 s each on 4 vCPUs (AMD EPYC, Intel Xeon).", "r²SCAN+rVV10 relaxation of the stack in our DFT code, 16 runs (164 atoms): 81 to 197 s each on 16 vCPUs (AMD EPYC, Intel Xeon)."]}